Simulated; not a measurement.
{"title": "Selective deposition: binding and first reactions of MoOCl₄ [tetrachlorooxomolybdenum] on hydroxylated monoclinic ZrO₂(-111), with 4.5 bridging OH per nm²", "notation": "A star marks what is bound to the surface.", "series": [{"series": "Selective deposition: MoOCl₄ [tetrachlorooxomolybdenum] on each surface", "what_changes": "the surface"}, {"series": "Selective deposition: each precursor on hydroxylated monoclinic ZrO₂(-111), with 4.5 bridging OH per nm²", "what_changes": "the precursor"}], "method": {"slab": "The slab was cut from the bulk crystal, with 3 trilayers, of which the lowest is held. Water was split on it, at places that were sought with the learned potential PET-MAD and ranked in r²SCAN+rVV10. Its back has the same ending, which is held too. For this record DFT relaxed all but the 45 held atoms of the slab's 126 (Zr₃₆H₁₂O₇₈), in a periodic cell of 11.97 by 12.18 Å at 114° (1.33 nm²) that is 30 Å high.", "dft": "Plane-wave PAW DFT, with a cutoff of 540 eV (around which the plane waves fade out), the Γ point alone, Gaussian smearing of 0.01 eV and a dipole correction. Each gas is one molecule in a box, at the same cutoff. Structures were converged on r²SCAN+rVV10's own forces, to 0.03 eV/Å unless a doubt says otherwise, by our optimiser, in which a learned potential only chooses the next point. Each energy is then a single point with a search for lower electronic states, magnetic ones included. The values in HSE06-D3(BJ), optB88-vdW, rev-vdW-DF2 and ωB97M-V are such single points on r²SCAN+rVV10's structures, and not those methods' own minima or saddles. ωB97M-V was run only where r²SCAN+rVV10 gives the slab a gap of over 1.2 eV in all the states concerned.", "search_for_poses": "Poses of the whole molecule were proposed by the learned potential PET-MAD-S 1.6.0 and another learned potential, from 208 starts and by brief heating. DFT relaxed 6 of the lowest. The bound state is the lowest that stayed whole, of those and of the reactions' own starts, and a lower one may exist.", "search_for_reactions": "The sorts of reaction were chosen by rule, from the molecule's groups and the face's sites. Each was searched with the potential PET-MAD (PET-MAD-S 1.6, learned from r²SCAN without spin), with D3(BJ) added, from many docked starts at a few sites of each kind and from the lowest poses, by climbing from half-made bonds and by driving them. A second search with a learned potential proposed further paths. DFT followed the likeliest paths of the likeliest sorts, going by their tops and by how firmly their products are held. A product is its own path's, and a lower one may lie at another site. A saddle has a negative curvature in DFT, and was followed down on both sides. No barrier was searched for between the gas, the bound state and a path's own start. A lower path, or another reaction altogether, may exist.", "warnings": "The optimiser's points go through the program's interface for dynamics, which can warn of a trajectory's energy whenever the search jumps to an unrelated structure. A real change of electronic state at a given structure shows against its single point, and is then listed as a doubt.", "states": "All of these are r²SCAN+rVV10's, unless a key names another method. An atom's number is its place in the cell, and a bonded neighbour is any atom within about 1.3 times the sum of the covalent radii, which at a saddle can be a mere contact. Energies count from the surface before the step, with any arriving gas far away. An imaginary wavenumber is from DFT's curvature along a direction that the optimiser's model gave, so its size is a lower limit. A slab's gap and edges are those of the whole thin slab at its k-points, surface states and underside included, so they aren't the material's own. Where a molecule has no bound empty level, its LUMO is a state of its box. The dipole is the whole cell's, and is positive where its positive end is on top. Lists of vibrations hold the other atoms still, and so can give a smaller imaginary one. Positions are those of the molecule and the atoms that hold it, with the vacuum along +z."}, "known_errors": ["This method's transition states missed our check against measurements: r²SCAN+rVV10 put 18 of 19, mostly of small molecules on silicon and metals, lower against the gas than experiments do, and was off by 0.38 eV on average (76% of their mean size, or 3.7 decades in a rate at 250 °C), and rev-vdW-DF2 by 0.30 eV (59%). A second check judged r²SCAN+rVV10's mean errors by pass marks that we fixed beforehand. Its measurements are mostly of small molecules, and its desorptions mostly of weakly bound ones, near 200 K. The 55 free-energy barriers to desorption from metals were 22% off, mostly too high, which passes, but is no better than guessing one value for all (rev-vdW-DF2 was 30% off, mostly too low, and misses). Without Au and Ag r²SCAN+rVV10's error is 32%, which would miss. The 31 on bare oxides and graphite were 18% off, which passes (rev-vdW-DF2 was 29% off, and misses). The 20 prefactors of desorption were 1.5 decades off, mostly too high, which only just passes, but is no better than guessing one value for all. The 16 free-energy barriers to a first reaction on metals were 26% off, mostly too low, which misses (rev-vdW-DF2 was 26% off, mostly too low, and misses). The 14 free-energy barriers to a layer's decomposition on metals were 51% off, mostly too high, which misses, and is no better than guessing one value for all (rev-vdW-DF2 was 50% off, and misses). The worst was four times too high, in a perfect layer that left its fragments no free site, and 3 more layers gave no value. The 10 chances that a precursor reacts at a collision were 4.2 decades off, too high in 8, which misses, and is no better than guessing one value for all (rev-vdW-DF2 was 4.0 decades off, too high in 8, and misses). About half of those references are our estimates from the dose that saturates a face, whereas the calculation is for its best site. The 12 chances that H₂ or CH₄ reacts at a collision with a metal were 1.6 decades off, too high in 12, which passes (rev-vdW-DF2 was 1.0 decades off, too high in 10, and passes). The 43 full layers' densities were 27% off, which misses. On metals the outcome was right for 42 of 43 molecules that react on heating, and 18 of 27 that leave whole, which misses. Another 5 of its slowest cases hadn't ended. No rate was checked for a precursor of Mo, Ru or Hf, on a native oxide, or for any precursor on a layer.", "In r²SCAN+rVV10, 39 bound states moved by 0.02 eV on average (1% of the binding), and by 0.2 eV at most. The tops of 34 fastest reactions moved by 0.11 eV (11% of the barrier): four were lower by 0.1 to 0.5 eV, and three were higher, the worst by 0.8 and 1.2 eV. Once a slower reaction's top fell by 0.5 eV, which made it the fastest. Both searches share their potentials and their rules for sites, so they can miss the same path.", "Outside the rates, energies are electronic ones, extrapolated to no smearing, with no zero-point, thermal or entropy terms and no spin–orbit coupling. They hold for this slab and coverage, and the slab's size wasn't varied for this case.", "The face is one ideal slab, without steps, defects or impurities other than any that its description names, and it carries one such molecule in each cell.", "These are calculated steps on ideal slabs, and no forecast of whether or where a film grows, even where the methods agree. A rule that we built on such steps called 22 of 50 published cases of selective deposition rightly (44%), where always saying “no selectivity” gets 25."], "doubts": ["Some of these results are doubtful; see the notes after them."], "binding": {"value": {"quantity": "adsorption energy, which is negative where it binds. With its sign turned it's the barrier to desorption, if none lies in the way of adsorption", "eV": {"r²SCAN+rVV10": -2.44, "HSE06-D3(BJ)": -2.78, "optB88-vdW": -2.21, "rev-vdW-DF2": -2.02, "ωB97M-V": -2.67}, "agreement": "The slab's 5 methods with dispersion agree on the sign, and span 0.76 eV, or 31% of r²SCAN+rVV10's value."}, "relaxed_poses_above_the_lowest_in_r²SCAN+rVV10_eV": "0.00, 0.21, 0.21, 0.44, 0.52, 0.54. These are the relaxations' own energies, before any search for a lower magnetic state.", "held_by": "2 bonds between its Mo and the face's O, 2 bonds between its Cl and the face's Zr, 2 hydrogen bonds between its Cl and the face's H and 1 hydrogen bond between its O and the face's H", "shortest_distances_Å": {"its Mo to the face's O": 2.06, "its Cl to the face's Zr": 2.64, "its Cl to the face's H": 2.12}, "its_most_stretched_bond": "Mo–Cl, by 14%", "states": {"the surface alone": {"bonded_neighbours_Å": {"O106": "Zr101 2.05, Zr104 2.17, Zr99 2.20", "O120": "H124 0.96, Zr99 2.19, Zr104 2.36"}, "bader_charges_e": {"O106": -1.3, "O120": -1.26}, "gap_eV": {"r²SCAN+rVV10": 4.43, "HSE06-D3(BJ)": 5.56}, "band_edges_from_the_vacuum_eV": {"r²SCAN+rVV10": {"highest_filled": -6.52, "lowest_empty": -2.09}, "HSE06-D3(BJ)": {"highest_filled": -7.22, "lowest_empty": -1.67}}, "dipole_e_Å": 0.0}, "the free molecule": {"bonded_neighbours_Å": {"Mo127": "O128 1.65, Cl132 2.29, Cl129 2.29, Cl131 2.29, Cl130 2.29"}, "bader_charges_e": {"Mo127": 2.39}, "homo_lumo_gap_eV": {"r²SCAN+rVV10": 1.66, "HSE06-D3(BJ)": 2.49}}, "the bound molecule": {"bonded_neighbours_Å": {"O106": "Mo127 2.06, Zr99 2.30, Zr101 2.34, Zr104 2.43", "O120": "H124 0.97, Mo127 2.06, Zr99 2.17", "Mo127": "O128 1.68, O120 2.06, O106 2.06, Cl131 2.33, Cl129 2.44, Cl132 2.55, Cl130 2.60"}, "bader_charges_e": {"O106": -1.25, "O120": -1.2, "Mo127": 2.52, "sum over the atoms from the gas": -0.42}, "gap_eV": {"r²SCAN+rVV10": 1.99, "HSE06-D3(BJ)": 2.99}, "dipole_e_Å": -0.84}}, "vibrations": {"method": "r²SCAN+rVV10, harmonic, with imaginary wavenumbers written as negative", "moving_atoms": "H2Cl4MoO3", "zero_point_energy_less_the_reactants_eV": 0.04, "wavenumbers_per_cm": [3606, 3551, 980, 942, 835, 651, 582, 572, 529, 463, 431, 398, 359, 299, 280, 276, 247, 247, 240, 211, 208, 192, 156, 143, 129, 97, 87, 69, 53, 48]}, "positions_Å": "Zr99 1.99 5.79 14.26; Zr101 4.61 3.25 14.50; Zr104 5.13 7.40 14.82; O106 3.96 5.34 15.35; O120 2.30 6.69 16.22; H124 1.66 7.15 16.78; Mo127 3.37 5.32 17.32; O128 2.30 4.05 17.11; Cl129 1.80 6.49 18.79; Cl130 4.93 7.40 17.45; Cl131 4.20 4.93 19.47; Cl132 5.28 3.65 17.06"}, "reactions": [{"sort": "exchange of its Cl with the face's O–H", "equation": "O–H* + MoOCl₄ → O–MoOCl₃* + HCl", "reacting_bonds": {"where_the_path's_search_began": "at an O atom bonded to three Zr, with the proton of a neighbour, an OH bonded to two Zr", "bonds_to_form": ["H124–Cl129", "Mo127–O106"], "bonds_to_break": ["O120–H124"], "bonds_free_to_break_or_stay": ["Mo127–Cl129"]}, "outcome": "One saddle was found on the path. After that the atoms had to be dragged into the product's bonding, and fell out of it when they were let go, so the path's end is no minimum. Another proposed path has a saddle 0.34 eV lower in r²SCAN+rVV10, but was passed over, as its product was poorer or its other stages higher or not found.", "values": [{"quantity": "barrier, from the bound molecule to the highest saddle", "eV": {"r²SCAN+rVV10": 0.43, "HSE06-D3(BJ)": 0.47, "optB88-vdW": 0.43, "rev-vdW-DF2": 0.42, "ωB97M-V": 0.63}, "agreement": "The slab's 5 methods with dispersion span 0.21 eV, or 49% of r²SCAN+rVV10's value."}, {"quantity": "energy of the highest saddle, from the reactants apart", "eV": {"r²SCAN+rVV10": -2.01, "HSE06-D3(BJ)": -2.31, "optB88-vdW": -1.78, "rev-vdW-DF2": -1.6, "ωB97M-V": -2.04}, "agreement": "The slab's 5 methods with dispersion agree on the sign, and span 0.71 eV, or 35% of r²SCAN+rVV10's value."}, {"quantity": "reaction energy with the by-product in the gas, from the reactants apart", "eV": {"r²SCAN+rVV10": -2.33, "HSE06-D3(BJ)": -2.69, "optB88-vdW": -2.1, "rev-vdW-DF2": -1.96, "ωB97M-V": -2.58}, "agreement": "The slab's 5 methods with dispersion agree on the sign, and span 0.73 eV, or 31% of r²SCAN+rVV10's value."}], "notes": ["Where two minima follow each other on the path, the saddle between them wasn't located. They can differ in conformation or in bonding."], "states": [{"state": "the path's start", "is": "a minimum", "energy_eV": -2.44, "lengths_Å": {"H124–Cl129": 2.12, "Mo127–O106": 2.07, "O120–H124": 0.97, "Mo127–Cl129": 2.44}, "bonded_neighbours_Å": {"O106": "Mo127 2.07, Zr99 2.30, Zr101 2.34, Zr104 2.43", "O120": "H124 0.97, Mo127 2.06, Zr99 2.17", "H124": "O120 0.97", "Mo127": "O128 1.68, O120 2.06, O106 2.07, Cl131 2.33, Cl129 2.44, Cl132 2.55, Cl130 2.60", "Cl129": "Mo127 2.44"}, "bader_charges_e": {"O106": -1.25, "O120": -1.2, "H124": 0.62, "Mo127": 2.52, "Cl129": -0.5, "sum over the atoms from the gas": -0.42}, "gap_eV": {"r²SCAN+rVV10": 2.0, "HSE06-D3(BJ)": 2.99}, "dipole_e_Å": -0.84, "other_bonds_since_the_reactants": "Zr101–Cl132, Zr104–Cl130 and O120–Mo127 formed, and Zr104–O120 parted"}, {"state": "the saddle", "is": "a saddle", "energy_eV": -2.01, "lengths_Å": {"H124–Cl129": 1.74, "Mo127–O106": 2.01, "O120–H124": 1.05, "Mo127–Cl129": 3.1}, "angles_deg": {"O120–H124–Cl129": 150, "Mo127–Cl129–H124": 50, "Cl129–Mo127–O106": 129}, "imaginary_wavenumber_per_cm": 135, "bonded_neighbours_Å": {"O106": "Mo127 2.01, Zr99 2.31, Zr101 2.31, Zr104 2.47", "O120": "H124 1.05, Mo127 1.95, Zr99 2.21", "H124": "O120 1.05", "Mo127": "O128 1.67, O120 1.95, O106 2.01, Cl131 2.26, Cl132 2.47, Cl130 2.66", "Cl129": "none"}, "bader_charges_e": {"O106": -1.25, "O120": -1.18, "H124": 0.6, "Mo127": 2.55, "Cl129": -0.63}, "gap_eV": {"r²SCAN+rVV10": 1.62, "HSE06-D3(BJ)": 2.42}, "dipole_e_Å": -0.88, "other_bonds_since_the_reactants": "Zr101–Cl132 and Zr104–Cl130 formed, and Zr104–O120 parted"}, {"state": "intermediate 1", "is": "a minimum", "energy_eV": -3.19, "lengths_Å": {"H124–Cl129": 1.94, "Mo127–O106": 1.91, "O120–H124": 1.01, "Mo127–Cl129": 4.58}, "bonded_neighbours_Å": {"O106": "Mo127 1.91, Zr101 2.31, Zr99 2.47, Zr104 2.56", "O120": "H124 1.01, Mo127 1.99, Zr99 2.18", "H124": "O120 1.01", "Mo127": "O128 1.68, O106 1.91, O120 1.99, Cl131 2.28, Cl132 2.32, Cl130 2.66", "Cl129": "Zr102 2.65"}, "bader_charges_e": {"O106": -1.2, "O120": -1.23, "H124": 0.62, "Mo127": 2.6, "Cl129": -0.71}, "gap_eV": {"r²SCAN+rVV10": 1.46, "HSE06-D3(BJ)": 2.31}, "dipole_e_Å": -0.69, "other_bonds_since_the_reactants": "Zr102–Cl129, Zr104–Cl130 and O120–Mo127 formed, and Zr104–O120 parted"}, {"state": "the path's end", "is": "no minimum, but the point to which the atoms were dragged", "energy_eV": -2.4, "lengths_Å": {"H124–Cl129": 1.28, "Mo127–O106": 2.04, "O120–H124": 4.89, "Mo127–Cl129": 5.86}, "other_bonds_since_the_reactants": "Zr101–Cl132, Zr104–Cl130 and O120–Mo127 formed, and Zr104–O120 parted"}, {"state": "the surface after the step", "is": "a minimum", "lengths_Å": {"Mo127–O106": 2.04}, "bonded_neighbours_Å": {"O106": "Mo127 2.04, Zr99 2.26, Zr101 2.29, Zr104 2.44", "O120": "Mo127 1.75, Zr99 2.28", "Mo127": "O128 1.69, O120 1.75, O106 2.04, Cl131 2.28, Cl132 2.52, Cl130 2.65"}, "bader_charges_e": {"O106": -1.29, "O120": -0.96, "Mo127": 2.59}, "gap_eV": {"r²SCAN+rVV10": 2.53, "HSE06-D3(BJ)": 3.55}, "band_edges_from_the_vacuum_eV": {"r²SCAN+rVV10": {"highest_filled": -7.4, "lowest_empty": -4.87}, "HSE06-D3(BJ)": {"highest_filled": -8.11, "lowest_empty": -4.56}}, "dipole_e_Å": -0.64, "other_bonds_since_the_reactants": "Zr101–Cl132, Zr104–Cl130 and O120–Mo127 formed, and Zr104–O120 parted"}, {"state": "the leaving gas", "is": "a molecule of HCl", "lengths_Å": {"H124–Cl129": 1.28}, "bonded_neighbours_Å": {"H124": "Cl129 1.28", "Cl129": "H124 1.28"}, "bader_charges_e": {"H124": 0.29, "Cl129": -0.29}, "homo_lumo_gap_eV": {"r²SCAN+rVV10": 7.77, "HSE06-D3(BJ)": 8.29}}], "vibrations_at_its_top": {"method": "r²SCAN+rVV10, harmonic, with imaginary wavenumbers written as negative", "moving_atoms": "H2Cl4MoO3", "zero_point_energy_less_the_reactants_eV": -0.05, "wavenumbers_per_cm": [3567, 2209, 1062, 999, 863, 782, 619, 547, 504, 454, 417, 408, 391, 324, 276, 257, 247, 232, 205, 197, 155, 146, 135, 116, 109, 80, 76, 60, 18, -133]}, "positions_Å": {"the saddle": "Zr99 1.98 5.78 14.24; Zr101 4.62 3.23 14.47; Zr104 5.15 7.41 14.81; O106 3.97 5.29 15.31; O120 2.17 6.50 16.33; H124 1.33 6.47 16.95; Mo127 3.31 5.17 17.20; O128 2.37 3.80 17.02; Cl129 0.48 5.78 18.31; Cl130 4.83 7.35 17.41; Cl131 3.68 5.19 19.42; Cl132 5.31 3.73 17.16", "the surface after the step": "Zr99 1.98 5.78 14.27; Zr101 4.61 3.24 14.48; Zr104 5.15 7.40 14.80; O106 3.97 5.30 15.24; O120 2.07 6.31 16.48; Mo127 3.25 5.20 17.15; O128 2.39 3.75 17.07; Cl130 4.80 7.33 17.39; Cl131 3.22 5.44 19.41; Cl132 5.34 3.79 17.20"}}, {"sort": "scission of its Mo–Cl bond", "equation": "MoOCl₄ → MoOCl₃* + Cl*", "outcome": "All the structures that it had calculated, on any proposed path, were then linked to their near neighbours. The top that is given is the highest structure on the lowest such chain from the whole molecule to a product of this sort, perhaps at another site. That product lies at about -3.2 eV in r²SCAN+rVV10, and the one given on the surface is another form, the way to which wasn't searched for. Any doubts or notes on a saddle or a path are the first search's.", "doubts": ["Its top is the highest structure on the lowest way through all that DFT's search calculated, and may be no true saddle.", "Some of these results are doubtful; see the notes after them."], "values": [{"quantity": "barrier, from the bound molecule to the approximate top", "eV": {"r²SCAN+rVV10": 0.43, "HSE06-D3(BJ)": 0.47, "optB88-vdW": 0.43, "rev-vdW-DF2": 0.42}, "agreement": "The slab's 4 methods with dispersion span 0.05 eV, or 12% of r²SCAN+rVV10's value."}, {"quantity": "energy of the approximate top, from the reactants apart", "eV": {"r²SCAN+rVV10": -2.01, "HSE06-D3(BJ)": -2.31, "optB88-vdW": -1.78, "rev-vdW-DF2": -1.6}, "agreement": "The slab's 4 methods with dispersion agree on the sign, and span 0.71 eV, or 35% of r²SCAN+rVV10's value."}, {"quantity": "reaction energy with all the products on the surface, from the reactants apart", "eV": {"r²SCAN+rVV10": -3.98, "HSE06-D3(BJ)": -4.43, "optB88-vdW": -3.65, "rev-vdW-DF2": -3.46}, "agreement": "The slab's 4 methods with dispersion agree on the sign, and span 0.97 eV, or 24% of r²SCAN+rVV10's value."}], "states": [{"state": "the approximate top", "lengths_Å": {"Mo127–O120": 1.95, "Cl129–Zr102": 4.42, "Mo127–Cl129": 3.1}, "bonded_neighbours_Å": {"Zr102": "O81 1.98, O108 2.04, O114 2.09, O96 2.10, O111 2.19, O88 2.27", "O120": "H124 1.05, Mo127 1.95, Zr99 2.21", "Mo127": "O128 1.67, O120 1.95, O106 2.01, Cl131 2.26, Cl132 2.47, Cl130 2.66", "Cl129": "none"}, "bader_charges_e": {"Zr102": 2.64, "O120": -1.18, "Mo127": 2.55, "Cl129": -0.63}, "gap_eV": {"r²SCAN+rVV10": 1.62, "HSE06-D3(BJ)": 2.42}, "dipole_e_Å": -0.88}, {"state": "the products together on the surface", "bonded_neighbours_Å": {"Zr102": "O114 2.09, O96 2.11, O81 2.13, O111 2.21, O108 2.21, O88 2.26, Cl129 2.56", "O120": "Mo127 1.75, Zr99 2.24", "Mo127": "O128 1.69, O120 1.75, O106 2.07, Cl131 2.26, Cl132 2.52, Cl130 2.64", "Cl129": "Zr102 2.56"}, "bader_charges_e": {"Zr102": 2.67, "O120": -0.94, "Mo127": 2.58, "Cl129": -0.72}, "gap_eV": {"r²SCAN+rVV10": 2.32, "HSE06-D3(BJ)": 3.25}, "dipole_e_Å": -0.93}], "notes_on_the_results": {"doubts": ["By the path's end, O118–H126 parted too."]}}], "other_sorts_that_were_searched": [{"sort": "addition of the face's O–H to its oxo ligand", "equation": "O–H* + MoOCl₄ → O–MoCl₄(OH)*", "outcome": "The potential ranked it behind those above, so DFT didn't follow it."}], "rates": {"about": "Rates are by transition-state theory, from each named method's energies on r²SCAN+rVV10's structures, with a value for each temperature. The spread is the range of the methods' logarithms. rev-vdW-DF2 and optB88-vdW are close kin, so their agreement shows little. Gases are ideal, with their translation, rigid rotation, symmetry number and spin. Calculated vibrations are r²SCAN+rVV10's harmonic ones, of the whole molecule and of the surface's light atoms that it engages. A small imaginary one counts as real, and any under 50 cm⁻¹ is raised to that. Every site is taken to cover 0.2 nm², to match the calculated one, to ignore its neighbours and to trap each molecule that strikes it while it's empty. Desorption follows from that by detailed balance. “At once” marks a constant over kT/h, about 10¹³ s⁻¹, where this theory fails and no spread is given. A reaction's rate is how fast an unreacted site is converted for good, if that were its only reaction. A product can fall back until its by-product leaves, or until a further step uses it up, which is assumed to take a second. Only the time that a site spends unreacted is counted, so a rate can exceed that step's. The rate includes the wait for a molecule, so it can't exceed the collisions, and methods that all reach that limit may still differ on the barrier. Tunnelling, other conformers and a weakly bound molecule's free gliding are left out, so the spread isn't the whole error. These are single steps on an ideal face, and not rates of growth.", "celsius": [150, 250, 350, 450], "gas_pressure_Pa": 10, "log10_collisions_with_a_site_per_second": [4.2, 4.2, 4.1, 4.1], "the_whole_molecule": {"vibrations": "calculated", "entropy_of_adsorption_J_per_mol_K_at_250_C_and_1_bar": -199, "desorption": {"log10_prefactor_per_second_at_250_C": 18.3, "arrhenius_activation_energy_eV_at_250_C": {"r²SCAN+rVV10": 2.34, "rev-vdW-DF2": 1.92, "optB88-vdW": 2.1, "HSE06-D3(BJ)": 2.68, "ωB97M-V": 2.56}, "log10_rate_constant_per_second": {"r²SCAN+rVV10": [-9.5, -4.2, -0.6, 2.0], "rev-vdW-DF2": [-4.6, -0.2, 2.8, 4.9], "optB88-vdW": [-6.7, -1.9, 1.3, 3.6], "HSE06-D3(BJ)": [-13.6, -7.5, -3.3, -0.4], "ωB97M-V": [-12.2, -6.4, -2.4, 0.4], "spread": [9.0, 7.3, 6.1, 5.3]}}, "log10_share_of_sites_taken_if_it_did_not_react": {"r²SCAN+rVV10": [0.0, 0.0, 0.0, 0.0], "rev-vdW-DF2": [0.0, 0.0, 0.0, -0.9], "optB88-vdW": [0.0, 0.0, 0.0, -0.1], "HSE06-D3(BJ)": [0.0, 0.0, 0.0, 0.0], "ωB97M-V": [0.0, 0.0, 0.0, 0.0], "spread": [0.0, 0.0, 0.0, 0.9]}}, "reactions": [{"equation": "O–H* + MoOCl₄ → O–MoOCl₃* + HCl", "vibrations": "calculated", "over_its_transition_state_from_the_bound_molecule": {"log10_prefactor_per_second_at_250_C": 12.9, "arrhenius_activation_energy_eV_at_250_C": {"r²SCAN+rVV10": 0.36, "rev-vdW-DF2": 0.35, "optB88-vdW": 0.35, "HSE06-D3(BJ)": 0.39, "ωB97M-V": 0.56}, "log10_rate_constant_per_second": {"r²SCAN+rVV10": [8.6, 9.4, 10.0, 10.4], "rev-vdW-DF2": [8.7, 9.5, 10.1, 10.5], "optB88-vdW": [8.7, 9.5, 10.1, 10.4], "HSE06-D3(BJ)": [8.2, 9.1, 9.7, 10.2], "ωB97M-V": [6.3, 7.5, 8.4, 9.0], "spread": [2.4, 2.0, 1.7, 1.5]}}, "log10_chance_that_a_colliding_molecule_reacts_before_it_leaves": {"r²SCAN+rVV10": [0.0, 0.0, 0.0, 0.0], "rev-vdW-DF2": [0.0, 0.0, 0.0, 0.0], "optB88-vdW": [0.0, 0.0, 0.0, 0.0], "HSE06-D3(BJ)": [0.0, 0.0, 0.0, 0.0], "ωB97M-V": [0.0, 0.0, 0.0, 0.0], "spread": [0.0, 0.0, 0.0, 0.0]}, "log10_rate_per_site_per_second_if_it_were_the_only_reaction": {"r²SCAN+rVV10": [4.2, 4.2, 4.1, 4.1], "rev-vdW-DF2": [4.2, 4.2, 4.1, 4.1], "optB88-vdW": [4.2, 4.2, 4.1, 4.1], "HSE06-D3(BJ)": [4.2, 4.2, 4.1, 4.1], "ωB97M-V": [4.2, 4.2, 4.1, 4.1], "spread": [0.0, 0.0, 0.0, 0.0]}}, {"equation": "MoOCl₄ → MoOCl₃* + Cl*", "note": "An approximate top stands in for its transition state, so its rate is rough.", "vibrations": "calculated", "over_its_transition_state_from_the_bound_molecule": {"log10_prefactor_per_second_at_250_C": 12.9, "arrhenius_activation_energy_eV_at_250_C": {"r²SCAN+rVV10": 0.36, "rev-vdW-DF2": 0.35, "optB88-vdW": 0.35, "HSE06-D3(BJ)": 0.39}, "log10_rate_constant_per_second": {"r²SCAN+rVV10": [8.6, 9.4, 10.0, 10.4], "rev-vdW-DF2": [8.7, 9.5, 10.1, 10.5], "optB88-vdW": [8.7, 9.5, 10.1, 10.4], "HSE06-D3(BJ)": [8.2, 9.1, 9.7, 10.2], "spread": [0.5, 0.4, 0.4, 0.3]}}, "log10_reverse_rate_constant_per_second": {"r²SCAN+rVV10": [-10.1, -5.8, -2.9, -0.7], "rev-vdW-DF2": [-8.7, -4.7, -1.9, 0.1], "optB88-vdW": [-8.9, -4.8, -2.0, 0.0], "HSE06-D3(BJ)": [-11.8, -7.2, -4.0, -1.7], "spread": [3.1, 2.5, 2.1, 1.8]}, "log10_chance_that_a_colliding_molecule_reacts_before_it_leaves": {"r²SCAN+rVV10": [0.0, 0.0, 0.0, 0.0], "rev-vdW-DF2": [0.0, 0.0, 0.0, 0.0], "optB88-vdW": [0.0, 0.0, 0.0, 0.0], "HSE06-D3(BJ)": [0.0, 0.0, 0.0, 0.0], "spread": [0.0, 0.0, 0.0, 0.0]}, "log10_rate_per_site_per_second_if_it_were_the_only_reaction": {"r²SCAN+rVV10": [4.2, 4.2, 4.1, 4.1], "rev-vdW-DF2": [4.2, 4.2, 4.1, 4.1], "optB88-vdW": [4.2, 4.2, 4.1, 4.1], "HSE06-D3(BJ)": [4.2, 4.2, 4.1, 4.1], "spread": [0.0, 0.0, 0.0, 0.0]}}]}, "notes_on_the_results": {"doubts": ["Every OH bridges two Zr, whereas half of those on the like face of HfO₂ are terminal, so the two differ in their sites as well as their cation.", "The face has rearranged under the bound molecule, in that 1 of its Zr–O bonds parted. The binding includes that, and no barrier to it was searched for."]}, "run_times": ["placing of the adsorbate's starts, by geometry alone: 2 s on 4 vCPUs (Intel Xeon).", "relaxations with a learned potential, and not DFT, 2 runs (132 atoms): 2 to 11 s each on one shared H100.", "anneals by molecular dynamics, and relaxations with a learned potential, and not DFT, 3 runs (130 to 132 atoms): 13 to 67 s each on one shared H100.", "search for poses with the learned potential PET-MAD-S 1.6.0 and D3 (132 atoms): 1,288 s on 16 vCPUs (Intel Xeon).", "r²SCAN+rVV10 relaxation, with the learned potential PET-MAD choosing the steps, 14 runs (126 to 132 atoms): 60 to 326 s each on 16 vCPUs (AMD EPYC, Intel Xeon).", "r²SCAN+rVV10 single point, with a search for lower electronic states, 16 runs (126 to 132 atoms): 85 to 444 s each on 16 vCPUs (AMD EPYC, Intel Xeon).", "r²SCAN+rVV10 relaxation of a molecule in the DFT code, with the learned potential PET-MAD choosing the steps, 2 runs (2 to 6 atoms): 19 to 44 s each on 8 vCPUs (AMD EPYC, Intel Xeon).", "r²SCAN+rVV10 single point of a molecule in the DFT code, with a search for lower electronic states, 2 runs (2 to 6 atoms): 16 to 23 s each on 8 vCPUs (AMD EPYC).", "search for the step's paths with the learned potential PET-MAD and D3(BJ), 3 runs (132 atoms): 3,346 to 4,604 s each on 32 vCPUs (AMD EPYC).", "first guesses at the step's saddles with the learned potential PET-MAD and D3(BJ), 3 runs (132 atoms): 351 to 392 s each on 16 vCPUs (AMD EPYC, Intel Xeon).", "searches for saddles and their ends with a learned potential, and not DFT, 9 runs (132 atoms): 25 to 347 s each on one shared H100.", "turning groups about their bonds, with no energies, 3 runs: 1 to 2 s each on 4 vCPUs (AMD EPYC).", "checks of the proposed structures with the learned potential PET-MAD and D3(BJ), 3 runs (132 atoms): 487 to 1,681 s each on 8 vCPUs (AMD EPYC).", "r²SCAN+rVV10 search for saddles and their ends in the DFT code, with the learned potential PET-MAD choosing the steps, 2 runs (132 atoms): 807 to 2,355 s each on 32 vCPUs (Intel Xeon).", "rev-vdW-DF2 single point of a molecule in the DFT code, with a search for lower electronic states, 2 runs (2 to 6 atoms): 13 to 56 s each on 8 vCPUs (AMD EPYC, Intel Xeon).", "optB88-vdW single point of a molecule in the DFT code, with a search for lower electronic states, 2 runs (2 to 6 atoms): 19 to 53 s each on 8 vCPUs (AMD EPYC, Intel Xeon).", "HSE06-D3(BJ) single point of a molecule in the DFT code, with a search for lower electronic states, 2 runs (2 to 6 atoms): 12 to 29 s each on 8 vCPUs (AMD EPYC).", "rev-vdW-DF2 single point, with a search for lower electronic states, 4 runs (126 to 132 atoms): 44 to 137 s each on 16 vCPUs (AMD EPYC, Intel Xeon).", "optB88-vdW single point, with a search for lower electronic states, 4 runs (126 to 132 atoms): 58 to 90 s each on 16 vCPUs (AMD EPYC).", "HSE06-D3(BJ) single point, with a search for lower electronic states (126 atoms): 18 s on one H200.", "rev-vdW-DF2 single points on 3 structures in the DFT code, with a search for lower electronic states (132 atoms): 225 s on 16 vCPUs (AMD EPYC).", "optB88-vdW single points on 3 structures in the DFT code, with a search for lower electronic states (132 atoms): 179 s on 16 vCPUs (AMD EPYC).", "HSE06-D3(BJ) single points on 3 structures in the DFT code, with a search for lower electronic states (132 atoms): 62 s on one H100.", "ωB97M-V single point of a molecule in the DFT code, with a search for lower electronic states, 2 runs (2 to 6 atoms): 63 to 134 s each on 8 vCPUs (AMD EPYC, Intel Xeon).", "ωB97M-V single point, with a search for lower electronic states (126 atoms): 49 s on one H200.", "rev-vdW-DF2 single points on 4 structures in the DFT code, with a search for lower electronic states (132 atoms): 180 s on 16 vCPUs (AMD EPYC).", "optB88-vdW single points on 4 structures in the DFT code, with a search for lower electronic states (132 atoms): 274 s on 16 vCPUs (AMD EPYC).", "HSE06-D3(BJ) single points on 4 structures in the DFT code, with a search for lower electronic states (132 atoms): 1,556 s on 16 vCPUs (AMD EPYC).", "ωB97M-V single points on 4 structures in the DFT code, with a search for lower electronic states (132 atoms): 16,814 s on 16 vCPUs (Intel Xeon).", "r²SCAN+rVV10 force constants by finite differences in the DFT code, 9 runs (126 to 132 atoms): 334 to 1,086 s each on 16 vCPUs (AMD EPYC, Intel Xeon).", "r²SCAN+rVV10 force constants by finite differences in the DFT code, 2 runs (2 to 6 atoms): 98 to 155 s each on 8 vCPUs (AMD EPYC, Intel Xeon).", "HSE06-D3(BJ) single point, with a search for lower electronic states, 3 runs (132 atoms): 349 to 597 s each on 16 vCPUs (AMD EPYC, Intel Xeon).", "ωB97M-V single point, with a search for lower electronic states, 3 runs (132 atoms): 1,147 to 2,292 s each on 16 vCPUs (AMD EPYC, Intel Xeon)."]}